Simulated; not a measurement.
{"step": "IrCl(CO)2* → IrCl(CO)* + CO*", "face": "IrAl(110)", "about": "Part of a network of reactions for the thermal atomic layer deposition of IrAl on itself. The slab was cut from the crystal at rev-vdW-DF2's lattice (a = 3.006 Å), and is 6.5 Å thick, with its lowest 50% of atoms held and Al and Ir outermost. In rev-vdW-DF2 it had the lowest surface energy, by only 1 to 3%, of 8 endings of 5 low-index faces that aren't polar, each in its smallest cell, at chemical potentials midway between those of the film's equilibria with its two neighbouring solids. In rev-vdW-DF2's tests of this slab with Cl, CO and an adatom, a finer k-mesh than the energies' moved an energy of adsorption by up to 0.04 eV (2.2%), a wider cell (where the site was the same) by 0.02 eV (1.0%), and more held layers by 0.08 eV (4.1%), where the percentages are of those energies' mean size.", "method": "Plane-wave PAW DFT in our DFT code. rev-vdW-DF2 made the structures and vibrations, from starts that learned potentials proposed, and r²SCAN+rVV10, optB88-vdW and RPBE are single points on those structures. optB88-vdW is close kin to rev-vdW-DF2, so their agreement shows little, and RPBE has no dispersion, so it binds large fragments too weakly. A star marks what is adsorbed. Each fragment is alone in its cell on a clean face, where a film that grows is crowded and rough. Energies are electronic, with no zero-point energy unless they say so. The slab is Al32Ir32, with its lowest 32 atoms held, in a cell of 1.02 nm² by 25 Å, with a dipole correction. Its k-mesh is 2×2 shifted for structures and 3×3 for energies, which are extrapolated from a Gaussian smearing of 0.2 eV. Each energy had a search for lower electronic states. rev-vdW-DF2's also tested for a magnet, and the other methods have spin only where it found one. Wavenumbers are with the slab held still, so by the reduced mass the stretch of a bond to one of its atoms is too low, by up to about half where that atom is much the lighter. Reactants and products are each at their lowest found, and apart, from runs that aren't among those timed here. Atoms count as bonded within 1.22 times the sum of their covalent radii plus 0.1 Å, and hollows of different stacking aren't told apart.", "search": "The learned potential PET-MAD began 18 scans and 40 guesses with the bonds half made, and refined the lowest, which it also tried at 24 other places. Another learned potential climbed from 32 copies of the lowest tops. DFT tried 2 of the lowest paths, and a lower one may exist. Moves between sites and conformers are taken to be faster than the step. One calculator jumped between all these structures, which is the likely cause of any warning on its trajectory's energy.", "known_errors": ["Against 15 barriers of small molecules on Ru, Rh, Ir and NiAl, derived from measurements (three are those of functionals that match molecular beams, one of them RPBE), the mean absolute error was 0.41 eV (46% of the mean size) in rev-vdW-DF2, 0.50 (55%) in r²SCAN+rVV10, 0.35 (39%) in optB88-vdW and 0.16 (18%) in RPBE. On average rev-vdW-DF2 put the 7 from the gas 0.56 eV (77%) too low, the 5 splittings on the surface 0.29 eV (31%) too low and the 3 recombinations 0.28 eV (22%) too high. In rev-vdW-DF2, 29 differences between them of over 0.2 eV (0.87 on average) were 58% off, and 86% had the right sign. So rev-vdW-DF2 missed our pass mark (0.2 eV and 25%, with differences under 50% off and 85% right in sign). RPBE met it. Trends between faces are barely tested. No measured case had a halogen, a precursor or a large ligand, or was on Mo or a silicide.", "In all 26 whole reactions that were checked against tabulated enthalpies (of metal halides, carbonyls and RuO₄), all four methods put the way from the gaseous precursor to the film too far uphill, by a mean 1.6 to 1.9 eV a molecule (47% to 57% of the mean size). Their spread doesn't show this error, and how it's shared among the steps is unknown.", "A random 162 steps were searched again on PET-MAD alone, about three times as hard and from another seed. In rev-vdW-DF2 its top was over 0.1 eV lower (about 14% of a typical barrier) in 24, and that much higher in 11. Only 10 of the lower ones were converged saddles that lead to the products, and those were at most 0.5 eV lower.", "As a test of the program alone, VASP made r²SCAN+rVV10 single points on the same structures for 1099 steps of smaller fragments without spin. Its barriers differed from our DFT code's by a mean 0.004 eV (0.6% of their mean size), and by at most 0.03."], "outcome": "The top is a saddle that was converged on DFT's forces, with a negative curvature along its mode. DFT relaxations from its two sides gave the structures before and after it. Those could stop at 0.05 eV/Å, so either may be a shelf and no true minimum.", "top_above_the_reactants_eV": {"rev-vdW-DF2": 0.12, "r²SCAN+rVV10": 0.07, "optB88-vdW": 0.12, "RPBE": 0.11, "range": "0.05 eV, 48% of their mean size (0.05 eV without RPBE)"}, "reaction_energy_eV": {"rev-vdW-DF2": -0.68, "r²SCAN+rVV10": -0.74, "optB88-vdW": -0.72, "RPBE": -0.74, "range": "0.06 eV, 8% of their mean size (0.06 eV without RPBE)", "signs": "agree"}, "rates": {"about": "By transition-state theory, at kT/h over the highest in free energy of the top and the two sides, with no tunnelling, diffusion or count of equivalent paths. Where two fragments meet, a constant is per site, and is to be multiplied by both coverages. The adsorbate's atoms vibrate harmonically on a rigid slab, with imaginary modes and those under 50 cm⁻¹ raised to that, which understates the entropy of what is loosely bound.", "°C": [200, 300, 400], "forward": {"rev-vdW-DF2_zero_point_change_to_the_top_eV": -0.01, "rev-vdW-DF2_prefactor_over_the_top_at_300_°C_per_s": "3.2e+12", "log10_rate_constant_per_s": {"rev-vdW-DF2": [11.2, 11.5, 11.6], "r²SCAN+rVV10": [11.8, 11.9, 12.0], "optB88-vdW": [11.3, 11.5, 11.7], "RPBE": [11.4, 11.6, 11.7], "range": [0.6, 0.4, 0.4], "range_without_RPBE": [0.6, 0.4, 0.4]}}, "backward": {"rev-vdW-DF2_zero_point_change_to_the_top_eV": -0.01, "rev-vdW-DF2_prefactor_over_the_top_at_300_°C_per_s": "1.4e+12", "log10_rate_constant_per_s": {"rev-vdW-DF2": [3.6, 5.1, 6.2], "r²SCAN+rVV10": [3.6, 5.1, 6.1], "optB88-vdW": [3.3, 4.9, 6.0], "RPBE": [3.1, 4.7, 5.8], "range": [0.5, 0.4, 0.4], "range_without_RPBE": [0.3, 0.2, 0.2]}}}, "in_rev-vdW-DF2": {"apart": {"IrCl(CO)2*": "Ir to 2 Al and 2 Ir; C to 1 Ir; Cl to 1 Ir", "IrCl(CO)*": "Ir to 2 Al and 2 Ir; Cl to 1 Ir", "CO*": "C to 1 Ir"}, "along_the_path": {"before": {"eV_against_the_top_on_the_structures_mesh": -0.14, "parting_Ir1–C2_Å": 2.08, "bonded": "Ir to 2 Al and 2 Ir; C to 1 Ir; Cl to 1 Ir"}, "top": {"eV_against_the_top_on_the_structures_mesh": 0.0, "parting_Ir1–C2_Å": 2.59, "bonded": "Ir to 2 Al and 2 Ir; C to 1 Ir; Cl to 1 Ir"}, "after": {"eV_against_the_top_on_the_structures_mesh": -0.09, "parting_Ir1–C2_Å": 3.11, "bonded": "Ir to 2 Al and 2 Ir; C to 1 Ir; Cl to 1 Ir"}}, "at_the_top": {"bonds_to_the_slab_Å": {"Ir1–Al(s)": [2.4, 2.61], "Ir1–Ir(s)": [2.76, 2.85], "C2–Ir(s)": [1.89], "Cl6–Ir(s)": [2.49]}, "own_bonds_Å": {"C2–O3": 1.17, "Ir1–C4": 1.87, "C4–O5": 1.15, "Ir1–Cl6": 2.34}, "bader_charge_e": -1.14, "bader_charges_e": {"Ir1": -0.4, "C2": 0.87, "O3": -1.11, "C4": 0.95, "O5": -1.09, "Cl6": -0.38}, "work_function_eV": {"clean": 5.22, "with_it": 5.52}, "d_band_centre_of_the_bonded_atoms_when_clean_eV": -1.69, "largest_move_of_a_slab_atom_Å": 0.24, "wavenumbers_cm-1": "85i 44 56 74 86 106 124 139 176 286 320 422 438 474 487 511 1913 2009", "structure_Å": "Ir1 0.00 0.00 1.77; C2 -2.39 1.01 1.81; O3 -2.96 1.02 2.82; C4 -0.13 1.09 3.29; O5 -0.10 1.79 4.20; Cl6 1.80 -1.39 2.31; Al(s) 0.80 1.34 -0.05; Al(s) -1.15 -1.47 -0.06; Ir(s) -1.92 1.09 -0.03; Ir(s) 1.49 -1.30 -0.16"}}, "run_times": ["a search for a fragment's poses with the learned potential PET-MAD (70 atoms): 417 s on 16 vCPUs (AMD EPYC).", "a search for a step's saddles with the learned potential PET-MAD (70 atoms): 613 s on 16 vCPUs (Intel Xeon).", "rev-vdW-DF2 search for a saddle and its ends in our DFT code, with the learned potential PET-MAD choosing the steps (70 atoms): 521 s on 16 vCPUs (Intel Xeon).", "rev-vdW-DF2 relaxation of a slab in our DFT code (64 atoms): 18 s on 16 vCPUs (AMD EPYC).", "rev-vdW-DF2 single point on a slab in our DFT code, with a search for lower electronic states, 3 runs (64 to 70 atoms): 13 to 872 s each on 16 vCPUs (AMD EPYC, Intel Xeon).", "r²SCAN+rVV10 single point on a slab in our DFT code, with a search for lower electronic states, 2 runs (64 to 70 atoms): 79 to 181 s each on 16 vCPUs (AMD EPYC).", "optB88-vdW single point on a slab in our DFT code, with a search for lower electronic states, 2 runs (64 to 70 atoms): 30 to 37 s each on 16 vCPUs (AMD EPYC).", "RPBE single point on a slab in our DFT code, with a search for lower electronic states, 2 runs (64 to 70 atoms): 19 to 32 s each on 16 vCPUs (AMD EPYC).", "searches for saddles and their ends with a learned potential, and not DFT (70 atoms): 27 s on one shared H100.", "rev-vdW-DF2 force constants of an adsorbate by finite differences in our DFT code (70 atoms): 379 s on 16 vCPUs (AMD EPYC)."]}